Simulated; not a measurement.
{"formula": "NiSc7Br12", "space_group": "R-3", "property": "surface energy and band edges", "of": {"face": "(3 1 -4 2)", "terminations": ["ScBr4 (out of NiSc5Br12), with Sc at 0.30 Å, NiSc5Br8 (out of NiSc5Br12) at 2.72 Å and Sc at 3.01 Å beneath it as cut", "4 Br (out of NiSc5Br12), with Sc at 0.31 Å, NiSc4Br8 (out of NiSc5Br12) at 2.73 Å and Sc at 3.02 Å beneath it as cut"]}, "method": {"name": "r²SCAN+rVV10 on a slab", "program": "dft"}, "notes": ["The cut isn't flat, but goes round some atoms.", "The cut breaks 7.3 Sc–Br (2.71 to 2.91 Å) bonds per nm², for the two new faces together.", "The slab's two sides differ, so its energy and stress are their means, and any pair of numbers is in the order of the terminations.", "The slab is bare and stoichiometric. A learned potential (PET-OMat) chose its cut.", "The remaining notes are on the crystal's structure and ground state.", "Without a U, the gap in r²SCAN+rVV10 of a compound with moments on an open d shell can be several times too narrow.", "r²SCAN+rVV10 can choose the wrong magnetic order, or give one to a crystal that really has none."], "caution": "Some of these results are doubtful; see the notes after them.", "structure": {"cell": {"a": 13.79, "c": 9.422}, "sites": [["Ni", "3a", 0, 0, 0], ["Sc", "3b", 0, 0, 0.5], ["Sc", "18f", 0.0451, 0.1616, 0.8521], ["Br", "18f", 0.0213, 0.5861, 0.6607], ["Br", "18f", 0.0518, 0.1815, 0.3364]], "relaxed_in": "r²SCAN+rVV10", "starting_structure": "a calculated one from the Materials Project", "slab": {"atoms": 120, "thickness_A": 16.3, "surface_cell": {"a": 8.56, "b": 22.36, "gamma": 85.8}}}, "values": {"mean_surface_energy_J_per_m2": null, "ionisation_energy_eV": null, "electron_affinity_eV": null}, "ground_state": {"method": "r²SCAN+rVV10", "program": "dft", "energy_above_hull_meV_per_atom": 0, "magnetic_order": "ferromagnetic", "kind_of_order_is_decided_in_this_method": false}, "notes_on_the_results": {"notes": ["As cut, the slab seems to have an electric field inside, from a polar cut or from charge that passes between its sides, and it wasn't relaxed. Another termination of this face needn't have one. Such a field tilts a slab's levels, and makes its energy depend on its thickness. So its figures are unreliable, and none is given as a value.", "The remaining notes are on the crystal's structure and ground state.", "The magnetic order is undecided, since the lowest states are too close to rank with confidence. The spins lie 8.6 Å or more apart and hardly couple, so they would be paramagnetic at all but the lowest temperatures."], "on_the_method": {"known_error": "None applies, since it gives no value."}}, "run_times": {"this_property": ["The learned potential PET-OMat, first guess at the structure, which DFT may not use (20 atoms): 10 s on 4 vCPUs (AMD EPYC).", "The learned potential PET-OMat, screening and relaxations of candidate slabs, 4 runs: from 56 s (at most 96 atoms, 1 face) to 5.9 min (at most 96 atoms, 13 faces) on 16 vCPUs (AMD EPYC), summing to 13 min.", "r²SCAN+rVV10 relaxation in a fixed cell, 6 runs (spin-polarised, cell with vacuum): from 65 s (40 atoms, 9 k-points, 4 steps) to 5.9 min (80 atoms, 10 k-points, 6 steps) on 16 vCPUs (AMD EPYC), summing to 16 min.", "r²SCAN+rVV10 relaxation in a fixed cell (120 atoms, 10 k-points, spin-polarised, cell with vacuum, 5 steps): 5.8 min on 32 vCPUs (AMD EPYC).", "r²SCAN+rVV10 single point, 14 runs (spin-polarised): from 14 s (20 atoms, 81 k-points) to 19 min (120 atoms, 8 k-points, cell with vacuum) on 16 vCPUs, summing to 52 min.", "r²SCAN+rVV10 single point (120 atoms, 21 k-points, spin-polarised, cell with vacuum): 32 min on 32 vCPUs (Intel Xeon).", "r²SCAN+rVV10 single point with band energies, 5 runs (spin-polarised): from 11 s (20 atoms, 3×3×3 k-mesh, bands at 1 k-point) to 12 min (120 atoms, 21 k-points, bands at 11 k-points, cell with vacuum) on 16 vCPUs (AMD EPYC), summing to 20 min.", "HSE06 single point with band energies (20 atoms, 3×3×3 k-mesh, bands at 3 k-points, spin-polarised): 96 s on 16 vCPUs (AMD EPYC).", "PBEsol+U single point (20 atoms, 2×2×2 k-mesh, spin-polarised): 23 s on 4 vCPUs (AMD EPYC).", "HSE06 single point (20 atoms, 3×3×3 k-mesh, spin-polarised): 4.5 min on 16 vCPUs (AMD EPYC).", "HSE06 single point, 3 runs (spin-polarised, cell with vacuum): from 2.7 min (40 atoms, 4 k-points) to 13 min (80 atoms, 3 k-points) on 16 vCPUs (AMD EPYC), summing to 28 min.", "Together these used 56 vCPU-hours.", "These runs were for 4 cuts of its faces together."]}}